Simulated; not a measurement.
{"formula": "MgMnAu4Al2", "space_group": "R-3m", "property": "Bader charges", "method": {"name": "r²SCAN, with Bader's analysis of the density", "program": "our DFT code", "known_error": "In our tests on over 100 crystals, our DFT code's and VASP's mean charges of an element differed by 0.01 e in the median, and by about 0.3 e at most, in perchlorates, where our DFT code's match a calculation with all the electrons."}, "notes": ["Sites are numbered by element in the order of the structure's list, and are given only where an element's atoms differ by 0.05 e or more.", "A Bader charge is not an oxidation state: in a salt it's usually smaller, and in an alloy it also counts how the atoms share the space.", "Our own script averages the atoms' charges, and gives any maximum of the density on a bond between two like atoms of a non-metal or metalloid to those atoms.", "Electrons between the atoms, as in an electride, count as an atom's unless the density has a maximum there.", "The values leave out spin–orbit coupling.", "The remaining notes are on the crystal's structure and ground state.", "r²SCAN can give a metal moments that are too large, or that the real one lacks, and can choose the wrong order."], "structure": {"cell": {"a": 4.524, "c": 22.165}, "sites": [["Mg", "3a", 0, 0, 0], ["Mn", "3b", 0, 0, 0.5], ["Au", "6c", 0, 0, 0.1253], ["Au", "6c", 0, 0, 0.3757], ["Al", "6c", 0, 0, 0.2489]], "relaxed_in": "r²SCAN", "starting_structure": "a calculated one from the Alexandria database"}, "values": {"mean_charges_e": {"Mg": 1.64, "Mn": 0.97, "Au": -1.49, "Al": 1.68}, "charges_of_unlike_sites_e": {"Au1": -1.43, "Au2": -1.56}, "mean_basin_volumes_Å3": {"Mg": 5.3, "Mn": 10.9, "Au": 24.6, "Al": 8.1}}, "ground_state": {"method": "r²SCAN", "program": "our DFT code", "energy_above_hull_meV_per_atom": 29, "magnetic_order": "antiferromagnetic"}, "run_times": {"this_property": ["Our DFT code, r²SCAN single point with Bader charges (16 atoms, 432 k-points, spin-polarised): 19 s on 16 vCPUs (AMD EPYC)."]}}